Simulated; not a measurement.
{"what": "The least recoil energy that knocks Cl off a surface, as in sputtering and in the ion step of plasma atomic layer etching", "surface": "AlN(0001), with NH₂ on three in four of the top Al atoms and NH₃ on the rest, then modified (NH₂ replaced by Cl: 1 in the cell, or 1.0 per nm²)", "kick": "It's given to the Cl atom, along the outward normal.", "series": "Other records change the material, its ending, the modifier, its coverage, the kicked atoms or the angle.", "method": "Born–Oppenheimer molecular dynamics in plane-wave PAW DFT, with r²SCAN in VASP, a cutoff of 400 eV and no dipole correction. It has Γ alone, Gaussian smearing of 0.08 eV, whose free energy it follows, and the PAW files Al, Cl, H and N.", "search": "The kicked atoms are given one common velocity, and the rest start still, at 0 K. Velocity Verlet moves them on VASP's forces, with no thermostat and a time step that keeps each move under about 0.1 Å. As bonds stretch, the electrons are solved again from spin-polarised starts, and a lower state is taken. A trial near the threshold then goes back to about where that state became the lower. The energy that it still gains is added to the outward motion of the kicked atoms and their ligands. A trial ends once the leading atom has turned back, or has come clear, with whatever it carries, by 2.5 Å more than the covalent radii's sum and at least 4 Å, or by 0.8 Å less once it's over the whole slab and pulled by under 0.2 eV/Å. One that does neither in 1.6 ps or 700 steps, or that nears the slab's next image, counts as not leaving. One that is clear counts as leaving if it has energy to spare. That is its kinetic energy along the normal, less the binding that remains and the numerical drift of the total energy, of which a hot molecule, or one with atoms that weren't kicked, is charged only its rise's share. The binding comes from the slab and the fragment calculated apart, each neutral and as it stands. Kicks are tried until one that takes it off and one that doesn't lie within 6%. That assumes that a stronger kick never does less, which can fail where the atom runs into others or can take them with it. Where that seemed likely, a weaker kick was tried too.", "limits": "This is one site and one direction, and counts only the first flight. What leaves is taken to be neutral, and the electrons stay in their lowest state that was found. Their total spin is free to change, which a real flight may be too quick for, and would then cost more. There are no vibrations, which would spread the threshold, and no spin–orbit coupling, which would lower it for a heavy open-shell atom. It isn't the ion energy at which sputtering begins, since an ion passes on only part of its energy, and that has to be turned outwards.", "check_against_measurements": "Three thresholds in r²SCAN were checked against electron-beam damage. A threshold's largest part is the energy to free an atom, which was checked by 24 elements' cohesive energies, without zero-point or spin–orbit terms. In r²SCAN those are a mean of 0.36 eV (6%) off, and the differences between elements 0.51 eV (25%), of which 94% have the right sign. The three thresholds meet the marks that were set beforehand, and those differences miss theirs, of 20%. Neither check has a surface of this sort, so it's unchecked.", "slab": "Al₄₈ClH₃₄N₅₉, over 100 Å². The slab was cut from the bulk crystal, with 4 bilayers, and H on three in four of the back's N atoms, which fills its bands. The lowest 2 bilayers and those H are held. The best arrangements from annealing with the learned potential PET-MAD-S were at most 0.01 eV lower in DFT. Of the surface before its modification: The slab is undoped, so the field of the crystal's spontaneous polarisation isn't screened by carriers. Its lowest empty level lies at its back, which narrows its gap and can take an adsorbate's electron. The modified layer is the lowest, in r²SCAN+rVV10 in our DFT code, of those that learned potentials proposed after 4,404 trial structures. A plasma leaves a layer that is less ordered, and often thicker. Its lattice is r²SCAN+rVV10's, from our DFT code. Its free atoms were relaxed in r²SCAN in VASP, to a largest force of 0.02 eV/Å.", "threshold_in_r²SCAN": {"eV": 6.73, "between_eV": [6.385, 6.736], "found": "where the spare energy vanishes, by interpolation", "the_Cl_leaves_just_above_it_as": "Cl", "ratio_to_the_frozen_removal_energy": 1.26}, "doubts": ["Some of these results are doubtful; see the notes after them."], "the_kicked_atoms": {"about": "In r²SCAN, before the kick. Bonds are judged by distance, up to 1.25 times the covalent radii's sum, but none is counted between a compound's cations, and only one for an H on a non-metal. Bader's charges scatter by about 0.1 e between like atoms.", "kicked_mass_Da": 35.5, "depth_of_the_Cl_under_the_highest_atom_Å": 0.22, "bonds_to_the_rest_Å": {"Cl–Al": [2.25]}, "Bader_charges_e": {"the_kicked_Cl": -0.81, "mean_of_the_atoms_that_hold_it": {"Al": 2.39}}, "the_slab's_gap_on_these_k_points_eV": 3.08}, "frozen_removal_energy": {"about": "The energy to take the kicked atoms far away with every atom frozen, theirs and the slab's, as single points on the r²SCAN structure. The slab and the free atoms are each neutral, and each the lowest that a few starting spins led to. The other methods start from r²SCAN's electronic states, and only rVV10 has long-range dispersion. Nothing relaxes, so it's more than a desorption energy.", "eV": {"r²SCAN": 5.34, "r²SCAN+rVV10": 5.5, "PBEsol": 5.5, "RPBE": 4.67, "HSE06": 5.21}, "the_methods": "agree that it costs energy", "spread_eV": 0.83, "spread_%_of_r²SCAN's": 15.5, "moments_in_r²SCAN_μB": {"free Cl": 1, "the slab that is left": 1.0}}, "trials_in_r²SCAN": [{"kick_eV": 6.385, "outcome": "Cl comes clear, but would fall back", "after_fs": 76, "steps_calculated": 51, "highest_rise_Å": 3.71, "kinetic_energy_along_the_normal_eV": 2.91, "binding_that_remains_eV": 3.19, "spare_eV": -0.36, "drift_of_the_total_energy_%_of_the_kick": 1.2}, {"kick_eV": 6.736, "outcome": "Cl leaves", "after_fs": 73, "steps_calculated": 49, "highest_rise_Å": 3.71, "kinetic_energy_along_the_normal_eV": 3.26, "binding_that_remains_eV": 3.17, "spare_eV": 0.01, "drift_of_the_total_energy_%_of_the_kick": 1.2}, {"kick_eV": 7.106, "outcome": "Cl leaves", "after_fs": 70, "steps_calculated": 47, "highest_rise_Å": 3.7, "kinetic_energy_along_the_normal_eV": 3.63, "binding_that_remains_eV": 3.14, "spare_eV": 0.41, "drift_of_the_total_energy_%_of_the_kick": 1.2}, {"kick_eV": 7.78, "outcome": "Cl leaves", "after_fs": 67, "steps_calculated": 45, "highest_rise_Å": 3.73, "kinetic_energy_along_the_normal_eV": 4.28, "binding_that_remains_eV": 3.07, "spare_eV": 1.13, "drift_of_the_total_energy_%_of_the_kick": 1.1}], "the_slowest_flight_that_left": {"about": "In r²SCAN, after the kick of 6.736 eV. The rise, the kinetic energy and the pull are along the normal, for the centre of mass of the kicked atoms with any ligands that hung on them, less any that have broken away. Their moment is that within the PAW spheres, which hold only part of it.", "columns": ["fs", "rise_Å", "kinetic_energy_eV", "the_cell's_potential_energy_eV", "pull_back_eV_per_Å", "moment_μB"], "rows": [[8.78, 0.52, 6.26, 0.48, 1.22, 0.0], [17.78, 1.04, 5.67, 1.04, 1.07, 0.0], [26.78, 1.53, 5.16, 1.51, 1.03, 0.0], [37.28, 2.07, 4.61, 1.97, 1.01, 0.0], [46.28, 2.51, 4.19, 2.28, 0.92, 0.0], [58.28, 3.06, 3.71, 2.67, 0.78, 0.0], [68.78, 3.52, 3.38, 2.97, 0.64, 0.0]], "hardest_pull_eV_per_Å": 1.22, "at_a_rise_of_Å": 0.44, "as_Cl_comes_clear": {"angle_from_the_normal_deg": 1, "kinetic_energy_of_its_sideways_motion_eV": 0.0, "kinetic_energy_of_the_slab_eV": 0.47, "largest_move_of_an_atom_of_the_slab_Å": 0.5}}, "least_energy_of_a_particle_that_could_give_the_kick": {"about": "By the kinematics of one elastic head-on collision, from the r²SCAN threshold. They hold only for one direct hit from behind the atom, as by an electron that has crossed a thin foil, and aren't thresholds for a plasma's ions.", "an_ion_eV": {"He": 18.5, "Ne": 7.28, "Ar": 6.76, "Kr": 8.06, "Xe": 10.1}, "an_electron_keV": 99.1}, "tests_of_the_method": {"The frozen removal energy in r²SCAN on a shifted 2×2 mesh": {"eV": 5.39, "difference_eV": 0.05, "difference_%": 0.9}}, "structure": {"about": "In Å, with atoms counted from 0.", "cell": [[10.752, 0.0, 0.0], [-5.376, 9.311, 0.0], [0.0, 0.0, 25.5]], "symbols": ["N", "N", "N", "N", "N", "N", "N", "N", "N", "N", "N", "N", "Al", "Al", "Al", "Al", "Al", "Al", "Al", "Al", "Al", "Al", "Al", "Al", "N", "N", "N", "N", "N", "N", "N", "N", "N", "N", "N", "N", "Al", "Al", "Al", "Al", "Al", "Al", "Al", "Al", "Al", "Al", "Al", "Al", "H", "H", "H", "H", "H", "H", "H", "H", "H", "N", "N", "N", "N", "N", "N", "N", "N", "N", "N", "N", "N", "Al", "Al", "Al", "Al", "Al", "Al", "Al", "Al", "Al", "Al", "Al", "Al", "N", "N", "N", "N", "N", "N", "N", "N", "N", "N", "N", "N", "Al", "Al", "Al", "Al", "Al", "Al", "Al", "Al", "Al", "Al", "Al", "Al", "N", "H", "N", "H", "N", "H", "H", "N", "H", "H", "N", "H", "H", "H", "N", "H", "N", "H", "H", "H", "N", "H", "H", "N", "H", "H", "H", "H", "H", "N", "H", "H", "H", "N", "H", "H", "Cl"], "positions": [[-0.896, 4.656, 3.023], [-0.897, 7.76, 3.023], [-3.583, 9.31, 3.023], [1.793, 3.106, 3.022], [1.793, 6.206, 3.022], [4.48, 1.552, 3.023], [4.478, 4.656, 3.022], [4.48, 7.759, 3.023], [7.169, 0.002, 3.022], [7.169, 3.103, 3.022], [-3.583, 6.209, 3.023], [9.854, 1.552, 3.022], [-1.755, 6.144, 3.587], [3.621, 0.063, 3.587], [0.896, 1.552, 3.617], [0.823, 4.656, 3.587], [0.896, 7.76, 3.617], [3.62, 3.04, 3.587], [3.62, 6.271, 3.587], [3.621, 9.248, 3.587], [6.199, 1.552, 3.587], [6.272, 4.656, 3.617], [6.199, 7.759, 3.587], [-1.755, 3.167, 3.587], [-1.792, 6.208, 5.482], [3.584, 0.0, 5.482], [0.896, 1.552, 5.482], [0.896, 4.656, 5.482], [0.896, 7.759, 5.482], [3.584, 3.104, 5.482], [3.584, 6.208, 5.482], [8.96, 0.0, 5.482], [6.272, 1.552, 5.482], [6.272, 4.656, 5.482], [-4.48, 7.759, 5.482], [-1.792, 3.104, 5.482], [-0.896, 4.656, 6.07], [-0.896, 7.759, 6.07], [1.792, 0.0, 6.07], [1.792, 3.104, 6.07], [1.792, 6.208, 6.07], [4.48, 1.552, 6.07], [4.48, 4.656, 6.07], [4.48, 7.759, 6.07], [7.168, 0.0, 6.07], [7.168, 3.104, 6.07], [-3.584, 6.208, 6.07], [-0.896, 1.552, 6.07], [-0.885, 7.759, 2.0], [1.787, 0.009, 2.0], [1.786, 3.095, 2.0], [1.787, 6.216, 2.0], [4.49, 4.656, 2.0], [1.787, 9.303, 2.0], [7.163, 3.113, 2.0], [7.163, 6.199, 2.0], [-0.886, 1.552, 2.0], [-0.894, 4.655, 7.96], [-0.891, 7.76, 7.953], [1.791, 0.005, 7.952], [1.788, 3.101, 7.957], [1.79, 6.211, 7.965], [4.478, 1.553, 7.959], [4.482, 4.657, 7.956], [4.481, 7.758, 7.962], [1.789, 9.306, 7.952], [7.165, 3.108, 7.949], [7.166, 6.204, 7.951], [-0.891, 1.549, 7.952], [-1.794, 6.212, 8.562], [-1.794, 9.307, 8.564], [0.896, 1.55, 8.585], [0.898, 4.652, 8.566], [0.892, 7.765, 8.582], [3.579, 3.108, 8.567], [3.588, 6.204, 8.565], [8.956, 0.004, 8.564], [6.276, 1.553, 8.558], [6.273, 4.656, 8.58], [-4.472, 7.761, 8.563], [8.957, 3.097, 8.557], [-1.792, 6.212, 10.442], [-1.789, 9.308, 10.447], [0.897, 1.55, 10.464], [0.897, 4.661, 10.468], [0.893, 7.758, 10.474], [3.575, 3.108, 10.452], [3.584, 6.207, 10.467], [3.578, 9.311, 10.446], [6.278, 1.55, 10.433], [6.27, 4.657, 10.457], [-4.469, 7.764, 10.444], [-1.793, 3.095, 10.435], [-0.913, 4.651, 10.988], [-0.905, 7.763, 11.091], [1.801, 0.008, 11.08], [1.785, 3.096, 11.097], [1.792, 6.213, 11.01], [4.487, 1.554, 10.982], [4.489, 4.641, 11.091], [4.491, 7.769, 10.994], [7.167, 0.007, 11.09], [7.169, 3.105, 11.07], [7.164, 6.204, 11.075], [9.854, 1.547, 11.076], [-1.011, 4.603, 12.923], [-1.89, 4.081, 13.167], [-0.982, 7.732, 12.934], [-0.171, 7.471, 13.479], [1.891, 0.097, 12.94], [-3.413, 8.504, 13.398], [1.05, 0.509, 13.341], [1.645, 3.083, 12.937], [1.984, 2.258, 13.421], [1.916, 3.896, 13.474], [4.52, 1.585, 12.917], [4.547, 2.578, 13.216], [3.66, 1.119, 13.254], [5.371, 1.093, 13.24], [4.563, 4.538, 12.939], [5.182, 5.218, 13.376], [4.604, 7.811, 12.929], [3.809, 7.356, 13.382], [5.487, 7.321, 13.196], [4.631, 8.816, 13.207], [7.094, 6.252, 12.936], [7.133, 5.33, 13.365], [-2.813, 6.72, 13.277], [9.891, 1.458, 12.936], [-0.075, 2.037, 13.248], [9.086, 1.867, 13.405], [-1.472, 8.465, 13.432], [-0.19, 4.106, 13.291], [3.676, 4.629, 13.42], [7.237, 3.146, 12.93], [6.378, 3.564, 13.291], [7.217, 2.196, 13.306], [-1.051, 5.553, 13.307], [7.143, 0.095, 12.94], [6.75, -0.714, 13.404], [8.038, 0.262, 13.391], [1.778, 6.2, 13.262]], "held_atoms": [0, 1, 2, 3, 4, 5, 6, 7, 8, 9, 10, 11, 12, 13, 14, 15, 16, 17, 18, 19, 20, 21, 22, 23, 24, 25, 26, 27, 28, 29, 30, 31, 32, 33, 34, 35, 36, 37, 38, 39, 40, 41, 42, 43, 44, 45, 46, 47, 48, 49, 50, 51, 52, 53, 54, 55, 56], "kicked_atoms": [141], "direction_of_the_kick": [0, 0, 1], "moves_of_over_0.2_Å_by_the_end_of_the_trial_at_6.736_eV": {"Al 97": [0.01, 0.01, -0.42], "N 107": [0.2, -0.12, 0.06], "H 108": [0.18, -0.26, 0.01], "H 110": [0.17, 0.11, 0.06], "N 112": [0.02, 0.28, 0.06], "H 113": [0.01, 0.43, 0.26], "H 114": [-0.19, 0.38, -0.03], "H 120": [-0.15, 0.03, 0.17], "H 131": [0.24, -0.23, 0.22], "H 133": [-0.08, -0.17, 0.12], "N 138": [0.09, -0.27, 0.03], "H 139": [-0.21, 0.05, 0.12], "H 140": [-0.03, -0.19, 0.18], "Cl 141": [0.02, 0.02, 3.71]}}, "notes_on_the_results": {"doubts": ["At 6.736 eV, Cl came clear with no moment, though it has an odd number of electrons when neutral. So it's probably an ion there, and the binding that remains, 3.17 eV (47% of the kick), includes the cost of making it neutral. As an ion, it may leave after a weaker kick."]}, "run_times": ["r²SCAN relaxation in VASP (142 atoms): 244 s on 32 vCPUs (AMD EPYC).", "single point in VASP (r²SCAN), 8 runs (141 to 142 atoms): 64 to 431 s each on 32 vCPUs (AMD EPYC, Intel Xeon).", "single points of a free atom or molecule in VASP, in several spin states (r²SCAN) (1 atoms): 31 s on 16 vCPUs (AMD EPYC).", "a leg of a r²SCAN trajectory in VASP, 4 runs (142 atoms): 1,503 to 2,602 s each on 32 vCPUs (AMD EPYC, Intel Xeon).", "single points in VASP (r²SCAN, r²SCAN+rVV10, PBEsol, RPBE), 2 runs (141 to 142 atoms): 86 to 172 s each on 32 vCPUs (AMD EPYC, Intel Xeon).", "single points of a free atom or molecule in VASP, in several spin states (r²SCAN, r²SCAN+rVV10, PBEsol, RPBE) (1 atoms): 41 s on 16 vCPUs (AMD EPYC).", "r²SCAN single point in VASP, with Bader's charges by critic2 (142 atoms): 120 s on 32 vCPUs (AMD EPYC).", "single points in VASP (r²SCAN, HSE06), 2 runs (141 to 142 atoms): 485 to 722 s each on 32 vCPUs (AMD EPYC, Intel Xeon).", "single points of a free atom or molecule in VASP, in several spin states (r²SCAN, HSE06) (1 atoms): 42 s on 16 vCPUs (Intel Xeon)."]}